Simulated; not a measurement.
{"formula": "Na2Cd3Si3O10", "space_group": "C2/c", "property": "band gap", "method": {"name": "HSE06, without phonons or spin–orbit coupling, but for the values that name the coupling", "program": "dft", "known_error": "In our tests on crystals other than halides to which it gave 4 to 6 eV, HSE06 missed 14 measured band gaps by 0.4 eV on average, nearly always too narrow, and 28 edges of absorption by as much, either way."}, "structure": {"cell": {"a": 16.522, "b": 5.11, "c": 10.98, "beta": 93.81}, "sites": [["Na", "8f", 0.0465, 0.2385, 0.9676], ["Cd", "4c", 0.25, 0.25, 0], ["Cd", "8f", 0.1577, 0.2148, 0.7063], ["Si", "4e", 0, 0.185, 0.25], ["Si", "8f", 0.1506, 0.3091, 0.3991], ["O", "8f", 0.0461, 0.0165, 0.1518], ["O", "8f", 0.0625, 0.3923, 0.3263], ["O", "8f", 0.1475, 0.4415, 0.5332], ["O", "8f", 0.1569, 0.0061, 0.8966], ["O", "8f", 0.2206, 0.4656, 0.3293]], "relaxed_in": "r²SCAN", "starting_structure": "a measured one from the Crystallography Open Database"}, "values": {"band_gap_eV": 4.26, "gap_type": "direct", "valence_top_at": "Γ", "conduction_bottom_at": "Γ", "least_direct_gap_eV": 4.26, "band_gap_with_spin_orbit_eV": 4.26}, "ground_state": {"method": "r²SCAN", "program": "dft", "energy_above_hull_meV_per_atom": 0, "band_gap_eV": 3.16, "magnetic_order": "none"}, "notes_on_the_results": {"notes": ["Spin–orbit coupling doesn't change the gap in r²SCAN on this structure, and so is taken not to change HSE06's."]}, "run_times": {"this_property": ["HSE06 single point with band energies (36 atoms, 12 k-points, bands at 3 k-points): 26 s on 16 vCPUs (AMD EPYC).", "r²SCAN+SOC single point with band energies (36 atoms, 24 k-points, with a search for the band edges over many further k-points): 31 s on 16 vCPUs (AMD EPYC).", "Together these used 15 vCPU-minutes.", "Of these, the runs added for a study of the band edges with spin–orbit coupling (methods run: r²SCAN+SOC) used 8.3 vCPU-minutes.", "A calculation may also rest on runs that weren't added for it."]}}